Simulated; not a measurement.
{"formula": "Zr2SbP", "space_group": "P6_3/mmc", "property": "orbital make-up of the electronic states", "method": {"name": "r²SCAN, with Löwdin's projections of the states", "program": "our DFT code", "known_error": "In our tests on 61 crystals, our DFT code and VASP agreed within 0.05 eV on a centre and 1 point on a share nine times in ten, but another choice of orbitals often changes a share by 10 to 60% of itself, and typically moves a centre by 0.1 eV, or by 0.3 for an early metal's d and 0.7 for a metal's p."}, "notes": ["Our DFT code projects the states on free atoms' orbitals, made orthogonal by Löwdin's method, and our own script averages over energy, so counts and shares are approximate.", "A shell's centre is the mean energy of the middle 80% of its filled states, over all its element's atoms, and its marks are the means around their 10% and 90% points. Its count includes its share of the bonds, so a formally empty shell has one too.", "Energies are from the Fermi level, and states are counted down to −17 eV. A shell may have gaps between its marks, so its centre is a mean and needn't be a level. Weight in a distant band can pull a mark far out, and the centre too.", "Densities of states are of both spins, and are converged to about 5%, except beside narrow peaks and in dips. Those at the Fermi level are averaged over about 0.1 eV, so beside a steep edge they take in its tail.", "The rest of the states lies in shells that aren't named, such as most elements' outer s, or in no orbital, as between the atoms. Most metals' empty p shells aren't projected on, so their neighbours' counts and shares take in part of that weight.", "These states are calculated without spin–orbit coupling, which would split Sb 5p."], "structure": {"cell": {"a": 3.843, "c": 13.326}, "sites": [["Zr", "4f", "1/3", "2/3", 0.6029], ["Sb", "2c", "1/3", "2/3", 0.25], ["P", "2a", 0, 0, 0]], "relaxed_in": "r²SCAN", "starting_structure": "a calculated one from the Materials Project"}, "values": {"filled_shells": {"Zr 4d": {"electrons_per_atom": 3.2, "centre_eV": -2.72, "lower_mark_eV": null, "upper_mark_eV": -0.5}, "Sb 5s": {"electrons_per_atom": 1.5, "centre_eV": -9.65, "lower_mark_eV": -10.3, "upper_mark_eV": -7.9}, "Sb 5p": {"electrons_per_atom": 3.6, "centre_eV": -2.87, "lower_mark_eV": -4.8, "upper_mark_eV": -1.1}, "P 3p": {"electrons_per_atom": 3.7, "centre_eV": -4.08, "lower_mark_eV": -5.3, "upper_mark_eV": -2.8}}, "states_at_the_fermi_level_per_eV_per_atom": 0.25, "mean_states_per_eV_per_atom_in_ranges_from_the_fermi_level": {"−1.5 to 0 eV": 0.46, "−0.3 to 0 eV": 0.26, "0 to 0.3 eV": 0.24, "0 to 1.5 eV": 0.42}, "shares_at_the_fermi_level_percent": {"Zr 4d": 88, "Sb 5p": 4, "P 3p": 2, "Sb 5s": 1, "the rest": 5}, "states_at_the_fermi_level_per_eV_per_atom_of_its_element": {"Zr 4d": 0.44, "Sb 5s": 0.006, "Sb 5p": 0.041, "P 3p": 0.023}}, "ground_state": {"method": "r²SCAN", "program": "our DFT code", "energy_above_hull_meV_per_atom": 0, "magnetic_order": "none"}, "notes_on_the_results": {"notes": ["Part of Zr 4d lies far down, among the s bands, which pull its lower mark down to −7.3 eV, so that isn't given as a value.", "Within 1.5 eV of the Fermi level the density of states, per eV and atom and averaged over about 0.1 eV, is highest (0.76) at the upper end of that range. Within 1.5 eV of the Fermi level it is lowest (0.22) at −0.10 eV."]}, "run_times": {"this_property": ["Our DFT code, r²SCAN single point with density of states (8 atoms, 363 k-points, 2,000-point k-mesh for the density of states): 34 s on 4 vCPUs (Intel Xeon)."]}}